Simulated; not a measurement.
{"fragment": "O2", "formula": "O2", "covered_by": "acac*, 2 in the cell, or 1.3 a nm²", "abbreviations": {"acac": "acetylacetonate, C5H7O2"}, "face": "Rh(111)", "about": "Part of a network of reactions for the thermal atomic layer deposition of Rh on itself. The slab was cut from the crystal at rev-vdW-DF2's lattice (a = 3.811 Å), and is 6.6 Å thick, with its lowest 50% of atoms held. In rev-vdW-DF2's tests of this slab with Cl, CO and an adatom, a finer k-mesh than the energies' moved an energy of adsorption by up to 0.01 eV (0.6%), a wider cell (where the site was the same) by 0.04 eV (2.1%), and more held layers by 0.06 eV (3.0%), where the percentages are of those energies' mean size. The clean slab has no moment in rev-vdW-DF2, but r²SCAN+rVV10 has a magnetic state that is 3 meV an atom lower, which isn't used.", "method": "Plane-wave PAW DFT in our DFT code. rev-vdW-DF2 made the structures and vibrations, from starts that learned potentials proposed, and r²SCAN+rVV10, optB88-vdW and RPBE are single points on those structures. optB88-vdW is close kin to rev-vdW-DF2, so their agreement shows little. RPBE has no dispersion, so it binds large fragments too weakly, to the slab and to each other. A star marks what is adsorbed. Energies are electronic, with no zero-point energy unless they say so. PET-MAD ran with D3 dispersion. The slab is Rh100, with its lowest 50 atoms held, in a cell of 1.57 nm² by 25 Å, with a dipole correction. Its k-mesh is 2×2 shifted for structures and 3×3 for energies, which are extrapolated from a Gaussian smearing of 0.2 eV. Each energy had a search for lower electronic states. rev-vdW-DF2's also tested for a magnet, and the other methods have spin only where it found one. In a bond or a structure the slab's atoms are marked (s) and the layer's (l), and z is from the slab's highest atom under the layer alone. Atoms count as bonded within 1.22 times the sum of their covalent radii plus 0.1 Å, and hollows of different stacking aren't told apart. Wavenumbers are with the slab held still, so by the reduced mass the stretch of a bond to one of its atoms is too low, by up to about half where that atom is much the lighter. The layer is held still too, so the stretch of a heavy atom's bond to one of its light atoms can be several times too low. The layer's copies are spectators, and whatever the equation names is added to them. Every structure has that same count, which stay whole on the slab but are arranged anew, and its energy is taken against the layer alone, as its own search arranged it, which needn't be the lowest way. What is added can squeeze the spectators into the rest of a small cell, which can cost more than on a wide face at this coverage. Only a metal atom that is added, bare or in a complex, may bond to spectators, and not if one of its ligands is their like. Any other bond to one counts as another species, and so as another step. Whether such a layer would form, or last at a process's temperature, isn't tested here.", "the_layer_alone_in_rev-vdW-DF2": {"copies_by_their_bonds": {"C to 1 Rh (×3); O to 1 Rh; O to 2 Rh": 2}}, "known_errors": ["Against 9 binding energies of H, O and small molecules on Ru, Rh and Ir, derived from measurements, the mean absolute error was 0.33 eV (29% of the mean size) in rev-vdW-DF2, 0.49 (43%) in r²SCAN+rVV10, 0.33 (29%) in optB88-vdW and 0.29 (25%) in RPBE. In rev-vdW-DF2, all of them were too strong. RPBE's error is mostly that of NH₃ and two alkanes, which it binds too weakly or not at all. In rev-vdW-DF2, 7 differences between them of over 0.2 eV (0.61 on average) were 25% off, and 100% had the right sign. So rev-vdW-DF2 missed our pass mark (0.2 eV and 25%, with differences under 50% off and 85% right in sign). Trends between faces are barely tested. No measured case had a halogen, a precursor or a large ligand, or was on Mo or a compound.", "That check is of clean faces. Among spectators only two values were checked, water's binding among O on Ru and CO's barrier to burning among O on Rh (with 0.44 of a layer, against the measured 0.5), and the mean absolute error was 0.18 eV (20% of the mean size) in rev-vdW-DF2, 0.33 (37%) in r²SCAN+rVV10, 0.18 (21%) in optB88-vdW and 0.27 (30%) in RPBE. These are too few for a pass.", "A lower arrangement may exist. A fragment that is no step's reactant has seldom had such a start.", "Of 161 random states and tops on covered faces, a search twice as long from another seed found one lower by over 0.1 eV for 29 (18%), by 1.12 eV at most, and only a higher one for 25. It found one for 1 of the 2 that had none.", "In 14 random cases with no spin in the narrower cells, VASP's r²SCAN+rVV10 gave the saddles' heights over their two ends within 0.008 eV of this program's on average (1.0% of their mean size), and 0.04 eV at worst."], "search": "The learned potential PET-MAD relaxed 56 starts, and then 32 changes to the lowest. The starts brought the free molecule down onto the layer or into a hole in it, or took its poses from the clean face, so a lower form may lie behind a barrier. Another learned potential relaxed the lowest again. DFT relaxed 4 of the proposed structures.", "reaction": "O2(g) → O2*", "its_energy_eV": {"covered": {"rev-vdW-DF2": -1.77, "r²SCAN+rVV10": -1.79, "optB88-vdW": -1.82, "RPBE": -0.94, "range": "0.88 eV, 56% of their mean size (0.05 eV without RPBE)", "signs": "agree"}}, "in_rev-vdW-DF2": {"bonded": "O to 1 Rh; O to 2 Rh", "bonds_to_the_slab_Å": {"O1–Rh(s)": [1.98], "O2–Rh(s)": [2.11, 2.12]}, "own_bonds_Å": {"O1–O2": 1.43}, "bader_charge_e": -0.78, "bader_charges_e": {"O1": -0.37, "O2": -0.41}, "work_function_eV": {"the_layer_alone": 4.63, "with_it": 4.76}, "wavenumbers_cm-1": "155 214 282 379 464 675", "to_the_nearest_spectators_Å": ["O1–H(l) 2.73", "O1–H(l) 3.64"], "structure_Å": "O1 0.00 0.00 1.73; O2 0.02 1.41 1.49; Rh(s) 0.00 -0.69 -0.12; Rh(s) -1.31 1.73 -0.12; Rh(s) 1.34 1.71 -0.14; H(l) 2.61 -0.37 2.45; H(l) -2.37 -2.65 2.52"}, "notes": ["So that value says nothing of the layer's effect, and isn't given."], "run_times": ["a search for a fragment's layers with the learned potential PET-MAD (226 atoms): 5,466 s on 16 vCPUs (AMD EPYC).", "anneals by molecular dynamics, and relaxations with a learned potential, and not DFT (128 atoms): 128 s on one shared H100.", "relaxations with a learned potential, and not DFT, 2 runs (128 to 130 atoms): 2 s each on one shared H100.", "rev-vdW-DF2 relaxation of a slab in our DFT code, 8 runs (128 to 130 atoms): 183 to 632 s each on 16 vCPUs (AMD EPYC, Intel Xeon).", "rev-vdW-DF2 single point on a slab in our DFT code, with a search for lower electronic states, 4 runs (128 to 130 atoms): 55 to 999 s each on 16 vCPUs (AMD EPYC).", "a search for a fragment's poses with the learned potential PET-MAD (102 atoms): 197 s on 16 vCPUs (AMD EPYC).", "a search for a fragment's poses among spectators with the learned potential PET-MAD (130 atoms): 291 s on 16 vCPUs (AMD EPYC).", "r²SCAN+rVV10 single point on a slab in our DFT code, with a search for lower electronic states, 2 runs (128 to 130 atoms): 434 to 837 s each on 16 vCPUs (AMD EPYC, Intel Xeon).", "optB88-vdW single point on a slab in our DFT code, with a search for lower electronic states, 2 runs (128 to 130 atoms): 114 to 171 s each on 16 vCPUs (AMD EPYC, Intel Xeon).", "RPBE single point on a slab in our DFT code, with a search for lower electronic states, 2 runs (128 to 130 atoms): 87 to 96 s each on 16 vCPUs (AMD EPYC).", "rev-vdW-DF2 force constants of an adsorbate by finite differences in our DFT code (130 atoms): 1,294 s on 16 vCPUs (Intel Xeon)."]}